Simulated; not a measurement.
{"formula": "Y3Co2", "space_group": "Pnnm", "property": "surface energy and work function", "of": {"face": "(0 1 0)", "termination": "Co, with Y at 0.93 Å beneath it as cut"}, "method": {"name": "r²SCAN on a slab", "program": "dft", "known_error": "In our r²SCAN tests on four faces of Fe and Ni, work functions were 0.25 to 1.0 eV too low, and Fe's mean surface energy matched measurement; other magnets' are untested."}, "notes": ["The slab was started in the crystal's magnetic order, and no other was tried at the face.", "The surface stress is rough: in our test on one face of a metal, it went from 0.8 to 1.9 N/m with the mesh and the thickness.", "The moments are sizes, for each element's outermost atoms, however deep those lie. Each is within a sphere whose radius is about 0.4 of its atom's shortest bond, so a change in that bond at the face changes the value by that alone.", "The cut breaks 15.6 Y–Co (2.94 to 3.10 Å), 13.0 Y–Y (3.53 to 3.60 Å) and 2.6 Co–Co (2.26 Å) bonds per nm², for the two new faces together.", "The slab is bare and stoichiometric. A learned potential (PET-OMat) chose its cut and starting positions, from which r²SCAN relaxed it. A reconstruction may have been missed, and no other thickness was tried.", "The remaining notes are on the crystal's structure and ground state.", "r²SCAN puts the magnetic metals Cr, Fe and Co too low in energy beside many of their compounds, so one that has been made can seem unstable, most of all where that element is among its competing phases.", "r²SCAN can give a metal moments that are too large, or that the real one lacks, and can choose the wrong order."], "caution": "The crystal's structure or ground state is in some doubt; see the notes after the results.", "values": {"surface_energy_J_per_m2": 1.23, "work_function_eV": 3.52, "tensile_surface_stress_averaged_over_directions_N_per_m": 0.4, "outer_atoms_move_out_from_slab_middle_A": {"Co": {"least": -0.4, "greatest": -0.17}}, "moment_within_spheres_of_topmost_atoms_μB": {"Co": 1.65}, "their_moment_within_spheres_in_the_crystal_μB": {"Co": 1.44}}, "structure": {"cell": {"a": 9.495, "b": 12.102, "c": 4.039}, "sites": [["Y", "4g", 0.0685, 0.1387, 0], ["Y", "4g", 0.1302, 0.6149, 0], ["Y", "4g", 0.3088, 0.8777, 0], ["Co", "4g", 0.3483, 0.2779, 0], ["Co", "4g", 0.3911, 0.4619, 0]], "relaxed_in": "r²SCAN", "starting_structure": "a measured one from the Crystallography Open Database", "slab": {"atoms": 40, "thickness_A": 12.1, "surface_cell": {"a": 8.08, "b": 9.49, "gamma": 90.0}}}, "ground_state": {"method": "r²SCAN", "program": "dft", "energy_above_hull_meV_per_atom": 51, "magnetic_order": "ferrimagnetic", "kind_of_order_is_decided_in_this_method": false}, "notes_on_the_results": {"notes": ["Another cut of this face gives 1.42 J/m².", "The remaining notes are on the crystal's structure and ground state.", "The magnetic order is undecided, since the lowest states are too close to rank with confidence.", "In its magnetic order, a distortion shifts atoms by up to 0.04 Å, which is averaged out in the structure that is given."]}, "run_times": {"this_property": ["The learned potential PET-OMat, first guess at the structure, which DFT may not use (40 atoms): 12 s on 4 vCPUs (AMD EPYC).", "The learned potential PET-OMat, screening and relaxations of candidate slabs, 4 runs: from 10 s (at most 104 atoms) to 2.3 min (at most 96 atoms, 4 faces) on 16 vCPUs, summing to 4.9 min.", "r²SCAN relaxation in a fixed cell, 3 runs (spin-polarised, cell with vacuum): from 5.0 min (40 atoms, 20 k-points, 10 steps) to 12 min (80 atoms, 15 k-points, 8 steps) on 16 vCPUs (AMD EPYC), summing to 23 min.", "r²SCAN relaxation in a fixed cell (80 atoms, 15 k-points, spin-polarised, cell with vacuum, 8 steps): 53 min on 32 vCPUs (Intel Xeon).", "r²SCAN single point, 6 runs (spin-polarised): from 3.6 min (40 atoms, 245 k-points) to 16 min (80 atoms, 28 k-points, cell with vacuum) on 16 vCPUs, summing to 62 min.", "r²SCAN single point (80 atoms, 35 k-points, spin-polarised, cell with vacuum): 17 min on 32 vCPUs (Intel Xeon).", "Together these used 61 vCPU-hours.", "These runs were for 4 cuts of its faces together."]}}